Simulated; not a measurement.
{"formula": "BaB2C2", "space_group": "P4/mbm", "property": "electric field gradients and quadrupole couplings", "method": {"name": "r²SCAN", "program": "dft", "known_error": "In our tests on 74 crystals, 83 quadrupole couplings of various elements lay typically 10% from the measured ones, and within 25% four times in five, though small ones can be far off."}, "notes": ["The gradients are for atoms at rest. Vzz is the tensor's principal value of largest size. A coupling is the size of eQVzz/h, for the isotope's tabulated quadrupole moment Q (Stone, IAEA, INDC(NDS)-0833, 2021)."], "caution": "Some of these results are doubtful; see the notes after them.", "structure": {"cell": {"a": 5.423, "c": 4.523}, "sites": [["Ba", "2a", 0, 0, 0], ["B", "4h", 0.1403, 0.6403, 0.5], ["C", "4h", 0.3427, 0.8427, 0.5]], "relaxed_in": "r²SCAN", "starting_structure": "a calculated one from the Alexandria database"}, "values": {"sites": {"Ba": {"Vzz_1e21_V_per_m2": -19.4, "asymmetry": 0.0, "isotope": "137Ba", "quadrupole_coupling_size_MHz": 110, "highest_NQR_line_MHz": 55.2}, "B": {"Vzz_1e21_V_per_m2": 2.69, "asymmetry": 0.13, "Vzz_axis": "along c", "isotope": "11B", "quadrupole_coupling_size_MHz": 2.64, "highest_NQR_line_MHz": 1.32}, "C": {"Vzz_1e21_V_per_m2": 2.87, "asymmetry": 0.02}}}, "ground_state": {"method": "r²SCAN", "program": "dft", "energy_above_hull_meV_per_atom": 32, "magnetic_order": "none"}, "notes_on_the_results": {"notes": ["By Löwdin's projections, B's p orbital along the axis of Vzz holds 0.61 electrons, and the two across it 0.82 each on average. These counts move charge from anions to cations, so they compare only between sites with like neighbours, and to about 0.03 electron. In our tests such counts followed large changes of a gradient, but not always those of about 10%.", "At Ba and C, a coarser mesh of k-points may change the gradient by up to a quarter, or by 0.04 × 10²¹ V/m² where it is small.", "The remaining notes are on the crystal's structure and ground state.", "The ground state's bands, in r²SCAN, touch or overlap only slightly, and that functional can close a real gap."]}, "run_times": {"this_property": ["r²SCAN single point with electric field gradients (10 atoms, 2,904 k-points): 8 s on 16 vCPUs (AMD EPYC).", "r²SCAN single point with electric field gradients (10 atoms, 1,372 k-points): 14 s on 4 vCPUs (AMD EPYC).", "r²SCAN single point (10 atoms, 686 k-points): 13 s on 4 vCPUs (AMD EPYC).", "Together these used 3.9 vCPU-minutes."]}}